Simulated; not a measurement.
{"formula": "Sc2Cr3Ge4", "space_group": "P2_1/c", "property": "plasma frequency and Fermi velocity", "method": {"name": "r²SCAN", "program": "The DFT code and BoltzTraP2 26.3.1", "known_error": "In our tests on 28 metals, its plasma frequencies missed the measured ones by 13% in the median and were mostly too high, most of all in the magnets Fe and FeSn, at 1.7 and 2.6 times the measured."}, "notes": ["BoltzTraP2 interpolated the bands from 932 irreducible k-points. The sums over the Fermi surface are at 300 K, without spin–orbit coupling. The plasma frequency is Drude's, unscreened. All electrons are taken to have one mean free path λ, which isn't calculated. Correlations that make electrons heavier are left out.", "These are the figures of the magnetic order that is given, and can change much with that order.", "The remaining notes are on the crystal's structure and ground state.", "A non-collinear magnetic order, of which none was calculated, may be lower.", "r²SCAN can give a metal moments that are too large, or that the real one lacks, and can choose the wrong order.", "r²SCAN's large moments on Cr made several metals' volumes over 5% too large in our tests."], "caution": "The crystal's structure or ground state is in some doubt; see the notes after the results.", "values": {"plasma_frequency_eV": 1.37, "rms_fermi_velocity_1e5_m_per_s": 1.53, "resistivity_times_mean_free_path_1e-16_ohm_m2": 43.7, "lowest_plasma_frequency_eV": 1.17, "highest_plasma_frequency_eV": 1.62, "resistivity_times_mean_free_path_along_best_axis_1e-16_ohm_m2": 31.8, "resistivity_times_mean_free_path_along_worst_axis_1e-16_ohm_m2": 57.7}, "structure": {"cell": {"a": 6.851, "b": 6.864, "c": 6.699, "beta": 109.81}, "sites": [["Sc", "4e", 0.3098, 0.1755, 0.4404], ["Cr", "2a", 0, 0, 0], ["Cr", "4e", 0.2549, 0.6582, 0.2535], ["Ge", "4e", 0.0022, 0.6349, 0.8656], ["Ge", "4e", 0.4134, 0.5461, 0.6479]], "relaxed_in": "r²SCAN", "starting_structure": "a calculated one from the Alexandria database"}, "ground_state": {"method": "r²SCAN", "program": "dft", "energy_above_hull_meV_per_atom": 0, "magnetic_order": "antiferromagnetic", "kind_of_order_is_decided_in_this_method": false}, "notes_on_the_results": {"notes": ["The plasma frequency is 1.62 eV at 9° from c, 1.28 at 9° from the normal to the bc plane and 1.17 along b, with a root mean square of 1.37. On their own k-mesh, these sums have 0.50 states per eV and atom at the Fermi level.", "The resistivity times λ is 31.8 × 10⁻¹⁶ Ω m² at 10° from the normal to the ab plane, 50.5 at 10° from a and 57.7 along b, with a harmonic mean of 43.7.", "The remaining notes are on the crystal's structure and ground state.", "The magnetic order is undecided, since the lowest states are too close to rank with confidence.", "In its magnetic order, a distortion shifts atoms by up to 0.09 Å, which is averaged out in the structure that is given."]}, "run_times": {"this_property": ["r²SCAN single point with band energies, 6 runs (18 atoms, 336 k-points, spin-polarised): from 93 s (bands at 121 k-points) to 7.7 min (bands at 361 k-points) on 16 vCPUs, summing to 20 min.", "BoltzTraP2, band interpolation and Boltzmann transport, 3 runs (18 atoms, 14 bands): from 5 s (121 irreducible k-points) to 8 s (932 irreducible k-points) on 4 vCPUs (AMD EPYC), summing to 19 s.", "Together these used 5.5 vCPU-hours."]}}